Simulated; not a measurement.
{"formula": "SrIr3B2", "space_group": "P6/mmm", "property": "Bader charges", "method": {"name": "r²SCAN, with Bader's analysis of the density", "program": "our DFT code", "known_error": "In our tests on over 100 crystals, our DFT code's and VASP's mean charges of an element differed by 0.01 e in the median, and by about 0.3 e at most, in perchlorates, where our DFT code's match a calculation with all the electrons."}, "notes": ["A Bader charge is not an oxidation state: in a salt it's usually smaller, and in an alloy it also counts how the atoms share the space.", "Our own script averages the atoms' charges, and gives any maximum of the density on a bond between two like atoms of a non-metal or metalloid to those atoms.", "Electrons between the atoms, as in an electride, count as an atom's unless the density has a maximum there.", "The values leave out spin–orbit coupling."], "values": {"mean_charges_e": {"Sr": 1.35, "Ir": -0.48, "B": 0.05}, "mean_basin_volumes_Å3": {"Sr": 15.0, "Ir": 17.8, "B": 6.9}}, "structure": {"cell": {"a": 5.686, "c": 2.934}, "sites": [["Sr", "1a", 0, 0, 0], ["Ir", "3g", 0.5, 0, 0.5], ["B", "2c", "1/3", "2/3", 0]], "relaxed_in": "r²SCAN", "starting_structure": "a calculated one, made by putting other elements into a structure from the Materials Project or the Crystallography Open Database and relaxing it with the learned potential PET-OMat"}, "ground_state": {"method": "r²SCAN", "program": "our DFT code", "energy_above_hull_meV_per_atom": 34, "magnetic_order": "none"}, "run_times": {"this_property": ["Our DFT code, r²SCAN single point with Bader charges (6 atoms, 1,377 k-points): 22 s on 4 vCPUs (AMD EPYC)."]}}